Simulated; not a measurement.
{"conductor": "RhSi (MnP type)", "space_group": "Pnma (62)", "shape": "a free-standing wire along [100]", "atoms_in_the_bare_cut's_repeat": "Rh14Si14", "nominal_diameter_nm_at_r²SCAN's_lattice": 0.94, "series": ["The wires of RhSi (MnP type) along [100]"], "about": "The ballistic conductance counts the channels that are open along the current, with the atoms at rest. It's the most that this perfect periodic structure could pass, with ideal contacts, and isn't a resistivity: a real line conducts far less once it's longer than a mean free path, and roughness can scatter its surface's states most.", "method": "Plane-wave PAW DFT in VASP, in r²SCAN, PBEsol, RPBE and PBEsol+SOC, at 450 eV, with the datasets Si and Rh_pv, about 11 Å of vacuum and no dipole correction. The structure is r²SCAN's, and in PBEsol and RPBE it's scaled evenly to that method's own bulk volume, without being relaxed again. PBEsol+SOC adds spin–orbit coupling to PBEsol's converged potential, without further self-consistency. The self-consistent run, which gives the work function, has a Gaussian smearing of 0.06 eV, and k-points that span 60 Å or more. In its fixed potential we took the bands and their slopes at 36 k-points in r²SCAN, on a mesh that is 3 times as fine near the Fermi level. Our own script then continued each level linearly across its cell of that mesh, found the chemical potential at 300 K, and averaged the number of open channels over the electrons' energies. The bulk's values are calculated likewise, along the same direction. The nominal diameter and cross-section are those of a cylinder that holds the conductor's atoms at the bulk's mean volume for an atom. The excess energy is at 0 K, over as much of the bulk crystal as its atoms make. 1 fΩ m² is 10⁻¹⁵ Ω m², and one quantum is 77.5 µS.", "structure_found_by": "Of the round cuts of about this diameter through the crystal, we took the one that breaks the fewest bonds for its girth and keeps near the formula, by a count of bonds and not by DFT. It keeps r²SCAN's bulk lattice along its axis, in the shortest repeat. PBEsol relaxed all its atoms, both as cut and from a shaken start with no symmetry. The shaken one ended no lower, to within 9 meV, so r²SCAN then relaxed the other. Longer repeats and other packings weren't searched, so it needn't be the lowest form, and a real wire might reconstruct or break up. r²SCAN's relaxation has 0.1 eV of smearing, and k-points that span 80 Å or more. With those it also tried a start with parallel moments and one with mixed signs. No moment of 0.1 μB stayed that lowers the cell by 3 meV, so the final runs start with no spin. r²SCAN was also searched again with its final run's settings, from parallel and mixed moments, and the lowest settled state is taken if it's over 3 meV lower, in that method alone and with no further relaxation.", "tests": "Our sums gave free electrons' exact conductance within 1% in one, two and three dimensions, but they can miscount at a node or a small gap, usually upwards, unless the mesh there is very fine. Several metals' bulk conductances are within about 1% of those that a second code, our DFT code, gave by another method, and CoSi's and CuAl2's within 3%. A finer mesh moved most tested bulks' by at most about 1%. In six wires, of Cu, Ru, Mo, NiAl, CoSi and NbAs, a cutoff of 600 eV, 5 Å more vacuum or denser k-points in the self-consistent run moved r²SCAN's conductance by at most 1.3%, its excess energy by 0.2% and its work function by 0.09 eV (2%). Two other settings matter more. ", "lab_check": "The conductance hasn't been checked against measurements. The work functions missed our check, on 24 clean faces of ten elements, in films of 1.5 nm or more, against Derry, Kern and Worth's recommended values (as arXiv:1902.07811 quotes them). On average r²SCAN's were 0.28 eV (5.9%) off, PBEsol's 0.20 eV (4.2%) and RPBE's 0.41 eV (8.7%), mostly too low, where our mark was 5%. Their changes between faces were 38 to 43% off, against a mark of 35%, though about 89% had the right sign.", "doubts": ["Some of these results are doubtful; see the notes after them."], "results": {"r²SCAN": {"ballistic_conductance_along": {"[100]": {"in_quanta_of_2e2_over_h": 2.25, "per_area_of_the_cross_section_per_fOhm_m2": 0.252, "the_bulk's_per_fOhm_m2": 0.117, "over_the_bulk's": 2.16, "quanta_with_the_chemical_potential_shifted_by_eV": {"-0.2": 2.17, "-0.1": 1.11, "+0.1": 3.15, "+0.2": 1.81}, "conductivity_over_the_bulk's_if_all_states_had_one_lifetime": 2.59}}, "density_of_states_at_the_chemical_potential_per_eV_and_atom_of_the_conductor": 0.419, "the_bulk's_density_of_states": 0.266, "work_function_eV": 4.66, "excess_energy_eV_per_atom": 0.695, "excess_energy_per_nominal_surface_J_m2": 1.91}, "PBEsol": {"lengths_scaled_by": 0.9957, "ballistic_conductance_along": {"[100]": {"in_quanta_of_2e2_over_h": 2.32, "per_area_of_the_cross_section_per_fOhm_m2": 0.262, "the_bulk's_per_fOhm_m2": 0.119, "over_the_bulk's": 2.19, "quanta_with_the_chemical_potential_shifted_by_eV": {"-0.2": 2.49, "-0.1": 1.25, "+0.1": 3.01, "+0.2": 1.78}, "conductivity_over_the_bulk's_if_all_states_had_one_lifetime": 2.7}}, "density_of_states_at_the_chemical_potential_per_eV_and_atom_of_the_conductor": 0.429, "the_bulk's_density_of_states": 0.284, "work_function_eV": 4.7, "excess_energy_eV_per_atom": 0.744, "excess_energy_per_nominal_surface_J_m2": 2.06}, "RPBE": {"lengths_scaled_by": 1.0105, "ballistic_conductance_along": {"[100]": {"in_quanta_of_2e2_over_h": 2.24, "per_area_of_the_cross_section_per_fOhm_m2": 0.246, "the_bulk's_per_fOhm_m2": 0.116, "over_the_bulk's": 2.12, "quanta_with_the_chemical_potential_shifted_by_eV": {"-0.2": 2.56, "-0.1": 1.31, "+0.1": 2.91, "+0.2": 1.9}, "conductivity_over_the_bulk's_if_all_states_had_one_lifetime": 2.61}}, "density_of_states_at_the_chemical_potential_per_eV_and_atom_of_the_conductor": 0.461, "the_bulk's_density_of_states": 0.3, "work_function_eV": 4.53, "excess_energy_eV_per_atom": 0.573, "excess_energy_per_nominal_surface_J_m2": 1.54}, "PBEsol+SOC": {"lengths_scaled_by": 0.9957, "ballistic_conductance_along": {"[100]": {"in_quanta_of_2e2_over_h": 2.25, "per_area_of_the_cross_section_per_fOhm_m2": 0.255, "the_bulk's_per_fOhm_m2": 0.118, "over_the_bulk's": 2.16, "quanta_with_the_chemical_potential_shifted_by_eV": {"-0.2": 2.42, "-0.1": 1.32, "+0.1": 2.36, "+0.2": 1.67}, "conductivity_over_the_bulk's_if_all_states_had_one_lifetime": 2.58}}, "density_of_states_at_the_chemical_potential_per_eV_and_atom_of_the_conductor": 0.433, "the_bulk's_density_of_states": 0.286}}, "agreement_on_the_conductance_per_area": {"[100]": {"range_across_methods_as_percent_of_their_mean": 7, "it_is": "above the bulk's in every method"}}, "inside_the_wire": {"about": "In r²SCAN. The shares of the conductance along [100] weigh each state by its projections on the atoms' spheres, which favour d orbitals.", "a_bond_joins_atoms_of_the_ideal_cut_within_A": 2.89, "percent_of_the_bulk's_bonds_lost": 21, "mean_change_in_a_bond's_length_percent": -1.2, "widest_distance_across_between_nuclei_A": 7.9, "percent_of_atoms_that_lost_a_bond": 64, "percent_of_the_conductance_on_those": 80}, "structure_in_r²SCAN": {"repeat_A": [[5.5466, 0.0, 0.0]], "currents'_directions": {"[100]": [1.0, 0.0, 0.0]}, "atoms_A": [["Rh", 0.04, 5.452, 8.423], ["Rh", 2.814, 5.452, 8.898], ["Si", 1.653, 3.771, 7.752], ["Si", 4.426, 3.771, 9.569], ["Si", 3.845, 5.25, 6.717], ["Si", 1.071, 5.25, 10.604], ["Rh", 0.067, 1.925, 8.385], ["Rh", 2.84, 1.925, 8.936], ["Si", 1.681, 7.088, 7.433], ["Si", 4.454, 7.088, 9.888], ["Rh", 2.777, 3.549, 11.357], ["Rh", 0.004, 3.549, 5.964], ["Si", 3.903, 1.988, 6.797], ["Si", 1.13, 1.988, 10.523], ["Rh", 2.716, 3.573, 5.55], ["Rh", -0.057, 3.572, 11.771], ["Rh", 2.652, 6.806, 11.427], ["Rh", -0.121, 6.807, 5.893], ["Rh", 2.834, 8.45, 8.935], ["Rh", 0.061, 8.45, 8.386], ["Si", 1.567, 1.615, 6.513], ["Si", 4.34, 1.615, 10.808], ["Rh", 2.775, 6.836, 5.437], ["Rh", 0.002, 6.835, 11.883], ["Si", 3.821, 8.456, 6.816], ["Si", 1.048, 8.456, 10.504], ["Si", 3.957, 5.241, 12.486], ["Si", 1.184, 5.242, 4.835]]}, "notes_on_the_results": {"doubts": ["An atom moved by 1.3 Å from the ideal cut, so this has partly rebuilt itself, and may no longer have the named faces or the crystal's packing.", "In r²SCAN the conductance changes by over half within 0.1 eV of the chemical potential, so a small error in the levels would move it much."]}, "run_times": ["r²SCAN relaxation of a bulk crystal, in VASP, 2 runs (8 atoms): 137 to 360 s each on 16 vCPUs (AMD EPYC).", "r²SCAN bands of a bulk crystal, in VASP (8 atoms): 3,902 s on 32 vCPUs (AMD EPYC).", "PBEsol relaxation of a bulk crystal, in VASP, 2 runs (8 atoms): 53 to 428 s each on 16 vCPUs (AMD EPYC).", "PBEsol bands of a bulk crystal, in VASP (8 atoms): 1,360 s on 32 vCPUs (Intel Xeon).", "RPBE relaxation of a bulk crystal, in VASP, 2 runs (8 atoms): 86 to 319 s each on 16 vCPUs (AMD EPYC).", "RPBE bands of a bulk crystal, in VASP (8 atoms): 1,220 s on 32 vCPUs (AMD EPYC).", "PBEsol bands with spin–orbit coupling of a bulk crystal, in VASP (8 atoms): 7,324 s on 32 vCPUs (Intel Xeon).", "PBEsol relaxation of a wire, in VASP, 2 runs (28 atoms): 1,298 to 1,569 s each on 32 vCPUs (AMD EPYC).", "r²SCAN relaxation of a wire, in VASP (28 atoms): 1,276 s on 32 vCPUs (AMD EPYC).", "r²SCAN single point of a wire, in VASP, 4 runs (28 atoms): 977 to 1,354 s each on 32 vCPUs (AMD EPYC, Intel Xeon).", "r²SCAN bands of a wire, in VASP (28 atoms): 1,757 s on 32 vCPUs (AMD EPYC).", "r²SCAN single point of a bulk crystal, in VASP (8 atoms): 361 s on 16 vCPUs (AMD EPYC).", "PBEsol bands of a wire, in VASP (28 atoms): 969 s on 32 vCPUs (AMD EPYC).", "PBEsol single point of a bulk crystal, in VASP (8 atoms): 121 s on 16 vCPUs (Intel Xeon).", "RPBE bands of a wire, in VASP (28 atoms): 865 s on 32 vCPUs (AMD EPYC).", "RPBE single point of a bulk crystal, in VASP (8 atoms): 120 s on 16 vCPUs (Intel Xeon).", "PBEsol bands with spin–orbit coupling of a wire, in VASP (28 atoms): 4,496 s on 32 vCPUs (AMD EPYC)."]}